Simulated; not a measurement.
{"material": "Cu(111) on KBr(110) (rock salt structure)", "family": "metal films on oxides and halides", "design": {"metal": "Cu(111)", "substrate": "KBr(110)"}, "interface": "Cu(111) on KBr(110) (rock salt structure)", "metal_structure": "fcc", "model": "A clean film on a clean face, at 0 K. It is strained to a common cell with at least six of its atoms to a layer, and never to a smaller one or a multiple of that, even where the two lattices match, so it usually meets the face at many different sites. The work of adhesion is the work to part them, or twice the metal's surface energy if that is less. The contact angle follows from it by the Young–Dupré equation.", "method": "r²SCAN+rVV10 with PAW at 450 eV, in the DFT code. The learned potential PET-MAD searched for the face's reconstruction and the film's placing, and DFT relaxed the lowest that it found, with the ceramic's lower half held and the film's outer layers rigid. There is no dipole correction. Each material's crystal and surface energy, and an insulator's band edges, were calculated once beforehand, and aren't among this design's timed runs.", "check_against_measurements": {"summary": "The work of adhesion was compared with published wetting, mostly read at second hand (Harding 1970, Ogino 1973, Li 1992, Gladkikh 2015, and others). Nearly all is of liquid drops, whose works were divided by 0.78, the median ratio of the liquids' measured tensions to the calculated surface energies. On 46 pairs, changes were 0.73 J/m² off, against 0.84 for predicting none, but changes of substrate alone were no better than predicting none, and Fe, Co and Ni on silica came out about 1 J/m² too low. So the least change is supported only for a change of metal. A single contact angle, fitted to all pairs, does better, at 0.60. Pairs that reacted in the laboratory were left out, though some are allowed here, such as Ti on MgO. The angle was not scored, and the height and the barrier are unchecked. Three pairs that were found later, on Y₂O₃ and BaTiO₃, were missed by 0.4 to 0.6 J/m², and leave those figures nearly as they are. Only 16 of the listed crystals were compared, so the rest are unchecked, as are films of Sb, Bi and compounds.", "properties": {"work of adhesion": {"bar": "missed, with an error in a change of 0.73 J/m² where at most 0.45 was allowed, and 73% of signs right where 80% were needed", "least_change_taken_as_resolved": "0.8 J/m²"}}, "failed": {"a work of adhesion's change between two substrates": "an error in a change of 0.68 J/m², against a bar of 0.45 and 0.60 for predicting no change"}}, "work_of_adhesion_J_per_m2": 0.48, "work_to_part_J_per_m2": 0.48, "work_to_part_before_sides_relax_J_per_m2": 0.51, "work_to_part_by_PET_MAD_J_per_m2": 0.26, "given_back_as_sides_relax_J_per_m2": {"film": 0.02, "ceramic": 0.01}, "contact_angle_degrees": 138, "metal_surface_energy_J_per_m2": 1.85, "ceramic_surface_energy_mean_of_both_faces_J_per_m2": 0.32, "first_layer_above_highest_ceramic_atom_angstrom": 2.76, "first_layer_to_nearest_ceramic_atom": {"Cu–Br": {"least_angstrom": 2.71, "mean_angstrom": 3.56, "film_atoms": 11, "film_atoms_near_the_least": 2, "near_means_within_angstrom": 0.35}, "Cu–K": {"least_angstrom": 3.17, "mean_angstrom": 3.75, "film_atoms": 11, "film_atoms_near_the_least": 5, "near_means_within_angstrom": 0.35}}, "in_the_top_angstrom_of_a_cell_of_the_bare_face": "1 Br and 1 K", "area_angstrom2": 60.4, "film_principal_strains": [0.0329, -0.0314], "angle_as_laid_between_film_shortest_in_plane_bond_and_face_shortest_repeat_degrees": 13.3, "k_mesh": [4, 3, 1], "electron_barrier_with_HSE06_edges_eV": 2.35, "ceramic_HSE06_gap_on_its_mesh_eV": 5.69, "barrier_range_over_the_middle_atoms_eV": 0.51, "barrier_definition": "The bulk's HSE06 conduction edge, lined up on the electrostatic potential at the slab's middle atoms, less the slab's r²SCAN+rVV10 Fermi level. The range is the span of those atoms' line-ups. That span is between single sites of a thin, relaxed slab, and isn't the mean's error. In 173 test designs the innermost atoms alone moved the mean by at most about 0.25 eV.", "bulk_HSE06_and_r2SCAN_edges_seconds_on_16_CPUs": 6, "crystals": ["KBr is indexed in Fm-3m, with a = 6.537 Å, as DFT relaxed it. It started from the Crystallography Open Database's entry 9008650, which PET-MAD relaxed first."], "structure_relaxed_by_PET_MAD": {"cell_angstrom": [[0.0, 6.537, 0.0], [-9.244, 0.0, 0.0], [0.0, 0.0, 27.003]], "elements": ["Br", "Br", "K", "K", "Br", "Br", "K", "K", "Br", "Br", "K", "K", "Br", "Br", "K", "K", "Cu", "Cu", "Cu", "Cu", "Cu", "Cu", "Cu", "Cu", "Cu", "Cu", "Cu", "Cu", "Cu", "Cu", "Cu", "Cu", "Cu", "Cu", "Cu", "Cu", "Cu", "Cu", "Cu", "Cu", "Cu", "Cu", "Cu", "Cu", "Cu", "Cu", "Cu", "Cu", "Cu", "Cu", "Cu", "Cu", "Cu", "Cu", "Cu", "Cu", "Cu", "Cu", "Cu", "Cu"], "positions_angstrom": [[-4.618, 3.266, 5.5], [-9.24, 3.266, 5.5], [-4.625, 6.532, 5.529], [-0.003, 6.532, 5.529], [-2.311, 0.0, 7.754], [-6.933, 0.0, 7.754], [-2.311, 3.268, 7.754], [-6.933, 3.268, 7.754], [-4.618, 3.267, 10.106], [0.004, 3.272, 10.126], [-4.587, -0.001, 10.155], [0.031, 0.002, 10.206], [-2.305, 6.668, 12.59], [-6.801, 6.405, 12.57], [-2.319, 3.372, 12.355], [-6.914, 3.156, 12.359], [-2.252, 7.233, 15.197], [-1.396, 11.368, 15.394], [-0.561, 9.024, 15.373], [-4.779, 7.849, 15.371], [-3.928, 5.434, 15.359], [-3.101, 9.614, 15.423], [-7.304, 8.443, 15.407], [-6.461, 6.053, 15.191], [-5.605, 10.198, 15.392], [-8.977, 6.648, 15.379], [-8.137, 10.789, 15.393], [-1.971, 8.69, 17.392], [-1.154, 6.341, 17.376], [-0.296, 10.494, 17.429], [-4.506, 9.297, 17.433], [-3.635, 6.926, 17.364], [-2.823, 11.086, 17.42], [-7.016, 9.894, 17.427], [-6.174, 7.502, 17.391], [-5.355, 11.703, 17.364], [-8.701, 8.105, 17.418], [-7.839, 5.738, 17.375], [-1.703, 10.176, 19.447], [-0.863, 7.799, 19.447], [-0.022, 5.422, 19.447], [-4.224, 10.77, 19.447], [-3.384, 8.393, 19.447], [-2.544, 6.016, 19.447], [-6.745, 11.364, 19.447], [-5.905, 8.988, 19.447], [-5.065, 6.611, 19.447], [-8.426, 9.582, 19.447], [-7.586, 7.205, 19.447], [-2.263, 7.403, 21.503], [-1.423, 11.563, 21.503], [-0.583, 9.186, 21.503], [-4.784, 7.997, 21.503], [-3.944, 5.62, 21.503], [-3.104, 9.78, 21.503], [-7.306, 8.591, 21.503], [-6.465, 6.214, 21.503], [-5.625, 10.374, 21.503], [-8.986, 6.809, 21.503], [-8.146, 10.968, 21.503]]}, "structure_relaxed_by_DFT": {"cell_angstrom": [[0.0, 6.537, 0.0], [-9.244, 0.0, 0.0], [0.0, 0.0, 27.003]], "elements": ["Br", "Br", "K", "K", "Br", "Br", "K", "K", "Br", "Br", "K", "K", "Br", "Br", "K", "K", "Cu", "Cu", "Cu", "Cu", "Cu", "Cu", "Cu", "Cu", "Cu", "Cu", "Cu", "Cu", "Cu", "Cu", "Cu", "Cu", "Cu", "Cu", "Cu", "Cu", "Cu", "Cu", "Cu", "Cu", "Cu", "Cu", "Cu", "Cu", "Cu", "Cu", "Cu", "Cu", "Cu", "Cu", "Cu", "Cu", "Cu", "Cu", "Cu", "Cu", "Cu", "Cu", "Cu", "Cu"], "positions_angstrom": [[-4.618, 3.266, 5.5], [-9.24, 3.266, 5.5], [-4.625, 6.532, 5.529], [-0.003, 6.532, 5.529], [-2.311, 0.0, 7.754], [-6.933, 0.0, 7.754], [-2.311, 3.268, 7.754], [-6.933, 3.268, 7.754], [-4.611, 3.276, 10.116], [0.01, 3.27, 10.128], [-4.592, 0.008, 10.168], [0.031, 0.001, 10.2], [-2.281, 6.636, 12.581], [-6.836, 6.463, 12.58], [-2.304, 3.35, 12.351], [-6.91, 3.209, 12.35], [-2.246, 7.236, 15.223], [-1.395, 11.372, 15.375], [-0.562, 9.026, 15.361], [-4.772, 7.85, 15.355], [-3.925, 5.438, 15.349], [-3.102, 9.616, 15.407], [-7.304, 8.445, 15.384], [-6.452, 6.052, 15.228], [-5.602, 10.199, 15.383], [-8.972, 6.65, 15.353], [-8.137, 10.791, 15.38], [-1.973, 8.689, 17.378], [-1.149, 6.336, 17.358], [-0.3, 10.492, 17.409], [-4.505, 9.295, 17.414], [-3.642, 6.923, 17.351], [-2.821, 11.085, 17.402], [-7.017, 9.894, 17.408], [-6.179, 7.505, 17.369], [-5.353, 11.697, 17.36], [-8.702, 8.105, 17.394], [-7.849, 5.737, 17.364], [-1.713, 10.172, 19.423], [-0.872, 7.795, 19.423], [-0.032, 5.418, 19.423], [-4.234, 10.766, 19.423], [-3.393, 8.39, 19.423], [-2.553, 6.012, 19.423], [-6.755, 11.361, 19.423], [-5.914, 8.984, 19.423], [-5.074, 6.607, 19.423], [-8.436, 9.578, 19.423], [-7.595, 7.201, 19.423], [-2.273, 7.399, 21.479], [-1.432, 11.559, 21.479], [-0.592, 9.182, 21.479], [-4.794, 7.993, 21.479], [-3.954, 5.616, 21.479], [-3.113, 9.776, 21.479], [-7.315, 8.588, 21.479], [-6.475, 6.211, 21.479], [-5.634, 10.37, 21.479], [-8.996, 6.805, 21.479], [-8.156, 10.964, 21.479]]}, "run_times": ["search of a film's placings with PET-MAD (60 atoms): 42 s on 16 vCPUs (AMD EPYC).", "r²SCAN+rVV10 relaxation of a slab, 5 runs (16 to 60 atoms): 16 to 162 s each on 16 vCPUs (AMD EPYC, Intel Xeon).", "r²SCAN+rVV10 levels of a slab (60 atoms): 86 s on 16 vCPUs (Intel Xeon)."]}